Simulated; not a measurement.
{"formula": "Sb2Se3", "space_group": "P2_1/c", "property": "phonon spectrum", "method": {"name": "harmonic phonons by finite displacements in r²SCAN+rVV10", "program": "The DFT code for the forces and phonopy 4.13 for the interpolation, with our own scripts for the force constants and sums", "known_error": "In our tests of r²SCAN on insulators without moments, the highest optical frequency at Γ, without any longitudinal shift, was typically 1.3% from the measured one (91 crystals) and the entropy at 298 K 1.2% (62), with nine in ten within about 6 and 4%, but one soft polar mode was 30% too low."}, "notes": ["The force constants are from frozen waves at 8 distinct wavevectors, on a superlattice that is at least 8 Å across.", "The LO–TO splitting is from Born charges and ε∞ found by perturbation theory with r²SCAN.", "The sums over the modes are given whether or not the crystal survives to each temperature, and leave out anharmonicity and thermal expansion.", "An instability between the calculated wavevectors could be missed, as could a weak one to a uniform strain.", "The Debye temperature is that of a Debye spectrum with the same mean frequency, and can lie far from the usual one, which rests on the sound waves.", "The dispersion's lines are in the reciprocal axes of the conventional cell, and run from Γ up to the wave that doubles the primitive cell. A point with * is interpolated, which is least sure for the lowest branches, and can make a real mode imaginary. At ζ = 0 the longitudinal modes have their shift for that direction. On a superlattice under 10 Å across, a low mode with * can be off by half or more, as one was in our test of HfVGe. Here the interpolation may well make the lowest modes too soft.", "Wavevectors q are in the reciprocal axes of the conventional cell.", "The values leave out spin–orbit coupling.", "The remaining notes are on the crystal's structure and ground state.", "Without spin–orbit coupling, a narrow gap in r²SCAN+rVV10 of a compound of Sb, Te, Hg or Tl can be too wide as well as too narrow."], "caution": "Some of these results are doubtful; see the notes after them.", "structure": {"cell": {"a": 4.282, "b": 10.232, "c": 13.724, "beta": 107.64}, "sites": [["Sb", "4e", 0.0932, 0.1746, 0.4886], ["Sb", "4e", 0.3639, 0.1816, 0.76], ["Se", "4e", 0.0968, 0.606, 0.6015], ["Se", "4e", 0.3455, 0.0909, 0.345], ["Se", "4e", 0.4089, 0.7021, 0.3798]], "relaxed_in": "r²SCAN+rVV10", "starting_structure": "a calculated one from the Open Quantum Materials Database"}, "values": {"has_imaginary_modes": false, "highest_frequency_cm-1": 234, "optical_frequencies_at_gamma_cm-1": [24, 26, 30, 37, 40, 40, 50, 50, 51, 55, 59, 60, 64, 76, 76, 77, 78, 85, 85, 85, 86, 91, 92, 93, 94, 95, 95, 98, 104, 105, 107, 116, 119, 147, 149, 163, 167, 170, 170, 172, 172, 184, 187, 187, 191, 201, 202, 203, 205, 211, 211, 214, 215, 228, 228, 229, 234], "frequencies_at_zone_boundary_cm-1": {"q = (0, 1/2, 0)": [17, 17, 20, 20, 34, 34, 39, 39, 40, 40, 45, 45, 59, 59, 61, 61, 77, 77, 78, 78, 86, 86, 86, 86, 91, 91, 94, 94, 97, 97, 102, 102, 105, 105, 117, 117, 148, 148, 165, 165, 171, 171, 172, 172, 185, 185, 189, 189, 203, 203, 208, 208, 209, 209, 214, 214, 228, 228, 234, 234], "q = (0, 0, 1/2)": [17, 17, 24, 24, 33, 33, 40, 40, 45, 45, 48, 48, 54, 54, 58, 58, 73, 73, 77, 77, 85, 85, 86, 86, 92, 92, 94, 94, 101, 101, 102, 102, 110, 110, 116, 116, 159, 159, 168, 168, 170, 170, 175, 175, 183, 183, 192, 192, 203, 203, 210, 210, 211, 211, 212, 212, 228, 228, 233, 233], "q = (0, 1/2, 1/2)": [28, 28, 30, 30, 31, 31, 35, 35, 46, 46, 50, 50, 53, 53, 54, 54, 73, 73, 76, 76, 86, 86, 86, 86, 90, 90, 96, 96, 99, 99, 102, 102, 111, 111, 114, 114, 163, 163, 163, 163, 170, 170, 171, 171, 184, 184, 187, 187, 207, 207, 207, 207, 211, 211, 211, 211, 229, 229, 233, 233], "q = (1/2, 0, 0)": [42, 44, 45, 46, 49, 49, 51, 53, 54, 55, 60, 61, 61, 62, 63, 65, 69, 70, 71, 75, 82, 84, 85, 86, 89, 90, 91, 93, 95, 98, 98, 101, 107, 109, 115, 117, 146, 147, 148, 148, 170, 172, 176, 176, 190, 191, 192, 196, 198, 198, 201, 202, 211, 211, 212, 213, 224, 225, 226, 227], "q = (1/2, 1/2, 0)": [42, 42, 46, 46, 48, 48, 51, 51, 53, 53, 61, 61, 62, 62, 65, 65, 70, 70, 72, 72, 82, 82, 85, 85, 90, 90, 91, 91, 98, 98, 100, 100, 111, 111, 114, 114, 147, 147, 148, 148, 173, 173, 175, 175, 191, 191, 194, 194, 199, 199, 201, 201, 211, 211, 213, 213, 224, 224, 227, 227], "q = (1/2, 1/2, 1/2)": [44, 44, 45, 45, 50, 50, 51, 51, 56, 56, 58, 58, 60, 60, 64, 64, 69, 69, 70, 70, 82, 82, 83, 83, 89, 89, 91, 91, 105, 105, 105, 105, 108, 108, 110, 110, 147, 147, 147, 147, 173, 173, 174, 174, 191, 191, 193, 193, 198, 198, 202, 202, 212, 212, 212, 212, 224, 224, 227, 227], "q = (1/2, 0, 1/2)": [45, 45, 46, 46, 51, 51, 53, 53, 55, 55, 57, 57, 61, 61, 62, 62, 68, 68, 71, 71, 82, 82, 85, 85, 88, 88, 91, 91, 102, 102, 106, 106, 108, 108, 111, 111, 147, 147, 148, 148, 171, 171, 176, 176, 191, 191, 193, 193, 197, 197, 202, 202, 211, 211, 213, 213, 225, 225, 226, 226]}, "dispersion_cm-1": {"(ζ, 0, 0)": {"ζ = 0": [0, 0, 0, 24, 26, 31, 37, 39, 39, 50, 50, 51, 55, 59, 60, 64, 76, 77, 77, 78, 85, 85, 86, 89, 92, 93, 93, 94, 95, 98, 104, 104, 105, 107, 116, 120, 147, 149, 163, 167, 170, 172, 173, 180, 184, 187, 191, 201, 202, 202, 205, 207, 211, 211, 214, 215, 228, 229, 229, 234], "ζ = 1/4*": [25, 28, 31, 34, 38, 41, 42, 46, 47, 48, 53, 55, 59, 59, 61, 66, 76, 77, 79, 80, 85, 85, 86, 87, 89, 90, 91, 95, 99, 100, 101, 104, 105, 111, 114, 117, 148, 150, 156, 158, 174, 175, 180, 181, 190, 194, 194, 196, 198, 199, 203, 204, 205, 206, 211, 211, 225, 226, 228, 230], "ζ = 1/2": [42, 44, 45, 46, 49, 49, 51, 53, 54, 55, 60, 61, 61, 62, 63, 65, 69, 70, 71, 75, 82, 84, 85, 86, 89, 90, 91, 93, 95, 98, 98, 101, 107, 109, 115, 117, 146, 147, 148, 148, 170, 172, 176, 176, 190, 191, 192, 196, 198, 198, 201, 202, 211, 211, 212, 213, 224, 225, 226, 227]}, "(0, ζ, 0)": {"ζ = 0": [0, 0, 0, 24, 26, 30, 37, 40, 40, 50, 50, 51, 55, 59, 60, 64, 76, 76, 77, 78, 85, 85, 85, 86, 91, 92, 93, 94, 95, 95, 98, 104, 105, 107, 116, 119, 147, 149, 163, 167, 170, 170, 172, 173, 184, 187, 187, 191, 201, 203, 205, 206, 211, 211, 215, 215, 228, 229, 233, 234], "ζ = 1/4*": [9, 11, 19, 22, 26, 32, 37, 39, 40, 48, 48, 48, 56, 60, 61, 62, 76, 76, 77, 78, 85, 85, 86, 86, 91, 91, 93, 94, 96, 96, 99, 104, 105, 106, 116, 119, 147, 149, 164, 166, 170, 171, 172, 173, 184, 186, 187, 190, 202, 203, 205, 207, 210, 210, 214, 215, 228, 228, 233, 234], "ζ = 1/2": [17, 17, 20, 20, 34, 34, 39, 39, 40, 40, 45, 45, 59, 59, 61, 61, 77, 77, 78, 78, 86, 86, 86, 86, 91, 91, 94, 94, 97, 97, 102, 102, 105, 105, 117, 117, 148, 148, 165, 165, 171, 171, 172, 172, 185, 185, 189, 189, 203, 203, 208, 208, 209, 209, 214, 214, 228, 228, 234, 234]}, "(0, 0, ζ)": {"ζ = 0": [0, 0, 0, 24, 26, 30, 37, 39, 39, 50, 50, 51, 55, 59, 60, 64, 76, 76, 77, 78, 85, 85, 86, 86, 92, 93, 94, 95, 95, 98, 99, 104, 105, 107, 116, 120, 149, 163, 167, 169, 170, 172, 173, 173, 184, 187, 191, 200, 201, 202, 205, 206, 211, 211, 214, 215, 228, 229, 229, 234], "ζ = 1/4*": [9, 13, 23, 25, 28, 33, 36, 38, 39, 46, 51, 53, 55, 58, 58, 61, 73, 75, 77, 78, 85, 85, 86, 86, 91, 93, 94, 95, 97, 100, 102, 104, 105, 111, 115, 119, 152, 163, 167, 169, 169, 172, 174, 174, 182, 188, 189, 196, 202, 204, 206, 209, 211, 211, 213, 214, 228, 228, 231, 234], "ζ = 1/2": [17, 17, 24, 24, 33, 33, 40, 40, 45, 45, 48, 48, 54, 54, 58, 58, 73, 73, 77, 77, 85, 85, 86, 86, 92, 92, 94, 94, 101, 101, 102, 102, 110, 110, 116, 116, 159, 159, 168, 168, 170, 170, 175, 175, 183, 183, 192, 192, 203, 203, 210, 210, 211, 211, 212, 212, 228, 228, 233, 233]}}, "density_of_states": {"bin_width_cm-1": 20, "percent_of_modes": [1, 6, 15, 10, 16, 11, 0, 5, 8, 9, 11, 7]}, "mean_frequency_cm-1": 121, "mean_frequency_by_element_cm-1": {"Sb": 111, "Se": 127}, "debye_temperature_of_the_mean_frequency_K": 231, "widest_gap_cm-1": 26, "branch_groups": [{"branches": 36, "range_cm-1": [0, 120], "kinetic_energy_percent": {"Se": 56, "Sb": 44}}, {"branches": 20, "range_cm-1": [146, 215], "kinetic_energy_percent": {"Se": 68, "Sb": 32}}, {"branches": 4, "range_cm-1": [224, 234], "kinetic_energy_percent": {"Se": 60, "Sb": 40}}], "zero_point_energy_meV_per_atom": 22.4, "vibrational_free_energy_meV_per_atom": {"50 K": 21, "100 K": 14, "200 K": -14, "298 K": -54, "600 K": -219, "1000 K": -498}, "vibrational_entropy_J_per_K_mol_atoms": {"50 K": 8.3, "100 K": 19.0, "200 K": 33.8, "298 K": 43.3, "600 K": 60.4, "1000 K": 73.0}, "isochoric_heat_capacity_J_per_K_mol_atoms": {"50 K": 11.8, "100 K": 19.0, "200 K": 23.1, "298 K": 24.1, "600 K": 24.7, "1000 K": 24.9}, "isochoric_specific_heat_at_298_K_J_per_g_K": 0.251, "mean_on_site_force_constant_N_per_m": {"Sb": 120, "Se": 93}, "rms_displacement_along_one_axis_at_298_K_Å": null, "rms_displacement_along_one_axis_at_0_K_Å": null, "rms_displacement_by_axis_at_298_K_Å": null}, "measured": ["Measured on Sb2Se3 (orthorhombic, Pnma): Debye temperature 240 K.", "Measured on Sb2Se3 (Pnma): Debye temperature 177.1 K (calorimetric, PPMS relaxation calorimetry).", "Measured on Sb2Se3 (Pnma): heat capacity 127 J/(mol K) (298 K).", "Measured on Sb2Se3 (Pnma): heat capacity 29.871 cal/(mol K), or 24.996 J/(K·mol of atoms) (298 K).", "Measured on Sb2Se3 (Pnma): heat capacity 124.9 J/(mol K) (298.15 K).", "Measured on Sb2Se3 (Pnma): highest zone-centre phonon 213 cm⁻¹ (at 300 K, by Raman spectroscopy, on a single crystal).", "Measured on Sb2Se3 (orthorhombic Pbnm, Pnma): highest zone-centre phonon 213.3 cm⁻¹ (single crystal, Raman spectroscopy).", "Measured on Sb2Se3 (Pnma): standard entropy 50.5 cal/(mol K) (298 K)."], "ground_state": {"method": "r²SCAN+rVV10", "program": "dft", "energy_above_hull_meV_per_atom": 25, "magnetic_order": "none"}, "notes_on_the_results": {"notes": ["No mode is imaginary at the wavevectors that were calculated. Between them the interpolation dips to 9i cm⁻¹ in a few modes, which is probably its own error.", "The optical frequencies at Γ are without the shift of the longitudinal modes, which takes none above the highest.", "The zone's boundary is listed only where a wave doubles the cell. The softest mode there has 51% of its kinetic energy on Sb and 49% on Se, and moves the atoms mostly along a.", "The displacements are unsettled and may be far off, and the sums at 50 to 200 K are less sure than the rest, since they rest on the longest waves, which the interpolation makes too soft.", "The remaining notes are on the crystal's structure and ground state.", "The crystal lies 25 meV per atom above another structure of this formula, a measured one (COD 1537807) in space group Pnma, whose strongest bonds, judged by their lengths, form chains."]}, "run_times": {"this_property": ["r²SCAN+rVV10 single point, 139 runs: from 18 s (20 atoms, 48 k-points) to 58 s (40 atoms, 24 k-points) on 16 vCPUs (AMD EPYC), summing to 92 min.", "r²SCAN DFPT permittivity and Born charges with their ground state (20 atoms, 48 k-points, further k-points of its own for the field's response): 2.7 min on 16 vCPUs (AMD EPYC).", "phonopy, phonon spectrum and thermal properties from given force constants (20 atoms): 5 s on 4 vCPUs (AMD EPYC).", "phonopy, phonon density of states from given force constants (20 atoms): 3 s on 4 vCPUs (AMD EPYC).", "phonopy, phonon dispersion from given force constants (20 atoms): 2 s on 4 vCPUs (AMD EPYC).", "Together these used 25 vCPU-hours."]}}